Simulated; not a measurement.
{"formula": "ZnSe", "space_group": "F-43m", "property": "vacancy", "of": {"defect": "Zn vacancy", "charge": 0}, "method": {"name": "r²SCAN supercell, relaxed in a fixed cell", "program": "dft", "known_error": "In 25 pure metals the vacancy's energy was 0.3 eV from the measured one on average and up to 1.1 eV off, and five vacancies other than O's in compounds with a gap were 0.2 to 1.1 eV too low; no alloy or metallic compound was checked, and of magnetic compounds only two oxides, whose O vacancies were 0.3 and 0.9 eV too high."}, "notes": ["It is in a supercell of 64 atoms that repeats every 11.3 Å.", "In the compound the chemical potential of Zn is at most its element's, and wherever it is lower, the vacancy costs less by as much.", "A hybrid might put the form with bonded anions lowest, since a functional without exact exchange favours holes that are spread out. HSE with 34.5% exact exchange and spin–orbit coupling puts the Te–Te pair of CdTe's Cd vacancy 0.52 eV under the tetrahedral form (Kavanagh et al., arXiv:2103.00984).", "This functional tends to spread holes that may really be localised, with a distortion and a deep level, and no starting structure was made to localise a single one.", "Only the neutral defect was calculated, though in a crystal with a gap a charged one may cost less.", "The remaining notes are on the crystal's structure and ground state.", "The gap in r²SCAN is typically 20 to 30% too narrow, by our tests."], "caution": "Some of these results are doubtful; see the notes after them.", "structure": {"cell": {"a": 5.666}, "sites": [["Zn", "4a", 0, 0, 0], ["Se", "4c", 0.25, 0.25, 0.25]], "relaxed_in": "r²SCAN", "starting_structure": "a measured one from the Crystallography Open Database"}, "values": {"formation_energy_with_its_atom_put_in_its_element_eV": 3.74, "the_same_with_no_atom_moved_eV": 3.95, "element_as": "hcp Zn (space group P6_3/mmc)", "change_of_net_moment_muB": 0.0}, "ground_state": {"method": "r²SCAN", "program": "dft", "energy_above_hull_meV_per_atom": 0, "magnetic_order": "none"}, "notes_on_the_results": {"notes": ["The energy with no atom moved is rough, since it adds the gain by relaxing as found on the relaxation's coarser k-points.", "Relaxing moves the nearest atoms: 4 Se by 0.12 Å inwards.", "The crystal's gap in r²SCAN is 1.87 eV, and the vacancy leaves 2.0 holes in the valence band or near it. Electrons or holes crowd the band of so small a cell, and an estimate of that, 0.03 eV, has been taken off the energy.", "The final run's finer k-points raised the vacancy's energy by 0.12 eV, which is included. A learned potential (PET-OMat) gave DFT its first guess, and found no other low minimum by pushing the atoms around this vacancy. A further starting structure for DFT had a new bond between two of the vacancy's anions. That gave no clearly lower form. Also relaxed: the same site from a starting structure with bonded anions, 0.43 eV higher (its largest move is Se's 0.79 Å and its shortest new contact is Se–Se at 2.44 Å)."]}, "run_times": {"this_property": ["The learned potential PET-OMat, relaxations of a supercell with a vacancy (63 atoms, 1 defect position): 33 s on 16 vCPUs (AMD EPYC).", "r²SCAN relaxation in a fixed cell, 3 runs (4 k-points): from 18 s (64 atoms, 4 steps) to 36 s (63 atoms, 6 steps) on 16 vCPUs, summing to 83 s.", "r²SCAN single point, 5 runs: from 4 s (2 atoms, 864 k-points) to 86 s (63 atoms, 4 k-points, spin-polarised) on 4 vCPUs (Intel Xeon), summing to 3.5 min.", "r²SCAN single point, 3 runs (63 atoms): from 30 s (4 k-points, spin-polarised) to 34 s (3×3×3 k-mesh) on 16 vCPUs, summing to 94 s.", "Together these used 70 vCPU-minutes.", "Its runs, timed or not, include those on the perfect crystal, but not any shared ones behind its element's energy."]}}